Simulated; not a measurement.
{"formula": "Mg2FeO3", "space_group": "Cm", "property": "magnetic ground state among collinear orders", "method": {"name": "r²SCAN+U (U = 2.5 eV on Fe)", "program": "dft", "known_error": "On oxides and halides with a U in our tests, it told rightly whether a magnet has a net moment or is an antiferromagnet in 158 of 184, missed measured ordered moments by 0.3 μB on average, and gave an order to 10 of 11 that really have none. Its competing phases and elements may have used any of our builds. Put on one zero, their energies agreed within 0.13 meV per atom in nine of ten, but about one magnetic run in fifty ended in another state."}, "notes": ["The moments are spins alone, and a site's is that within a sphere whose radius is about 0.4 of its atom's shortest bond.", "A label such as O3 counts that element's sites, in the structure's order.", "In our tests on oxides, the gap in r²SCAN with a U missed measured ones by 0.5 eV on average, and was about as often too wide as too narrow.", "With a U, an order of the d orbitals can distort a crystal far more than it really does."], "caution": "Some of these results are doubtful; see the notes after them.", "values": {"magnetic_order": "antiferromagnetic", "kind_of_order_is_decided_in_this_method": true, "net_moment_μB_per_formula_unit": 0.0, "site_moments_μB": {"Fe": [3.45, -3.45], "O3": [0.07, -0.07], "O4": [0.08, -0.08]}, "list_of_orders": [{"order": "the ground state's order (spins opposed in none of the Fe–Fe pairs at 2.99 Å, all at 3.03 Å, 2/3 at 5.19 Å and none at 5.22 Å)", "energy_meV_per_magnetic_atom": -2.2}, {"order": "spins opposed in none of the Fe–Fe pairs at 2.99 Å, all at 3.03 Å, all at 5.19 Å and none at 5.22 Å", "energy_meV_per_magnetic_atom": -1.9}, {"order": "spins opposed in none of the Fe–Fe pairs at 2.99 Å, none at 3.03 Å, 1/3 at 5.19 Å and none at 5.22 Å", "energy_meV_per_magnetic_atom": -1.5}, {"order": "parallel spins", "energy_meV_per_magnetic_atom": 0}, {"order": "spins opposed in all of the Fe–Fe pairs at 2.99 Å, all at 3.03 Å, none at 5.19 Å and none at 5.22 Å", "energy_meV_per_magnetic_atom": 20}]}, "structure": {"cell": {"a": 5.225, "b": 8.972, "c": 5.249, "beta": 110.29}, "sites": [["Mg", "2a", 0, 0, 0], ["Mg", "2a", 0.4919, 0, 0.508], ["Mg", "4b", 0.4928, 0.3323, 0.4969], ["Fe", "4b", 0.4888, 0.1681, 0.0002], ["O", "2a", 0.2298, 0, 0.7391], ["O", "2a", 0.7399, 0, 0.2454], ["O", "4b", 0.2429, 0.1623, 0.2642], ["O", "4b", 0.252, 0.3345, 0.7441]], "relaxed_in": "r²SCAN+U (U = 2.5 eV on Fe)", "starting_structure": "a calculated one from the Alexandria database"}, "ground_state": {"method": "r²SCAN+U", "program": "dft", "energy_above_hull_meV_per_atom": 14}, "notes_on_the_results": {"notes": ["By their coarse meshes of k-points, the list's energies can be several meV off.", "The crystal's relaxation began in space group C2/m with 12 atoms in the primitive cell, and didn't keep that symmetry.", "The lowest calculated mixture of competing phases rests on the fitted energy of Fe, with which that metal's compounds are usually off by 0.1 eV for each of its atoms, and seldom by over 0.3. Alloys and other metal-rich compounds of Fe are left out in r²SCAN+U, and one of them might lower the mixture.", "Spins are parallel out to 3.00 Å, and opposed in all of the Fe–Fe pairs at 3.02 Å. The spins form (010) layers 1.5 to 3.0 Å apart, two up and two down.", "This is the lowest state found from ten collinear starts. The list's distances and energies, per Fe, are from rougher runs with fewer k-points, on the structure relaxed from parallel spins. With the two compared states relaxed and with the full k-points, this state lies 2.5 meV per Fe below parallel spins. The list leaves out further states, from +10.2 up.", "The electrons with a U may settle in several states, and this is the lowest that a search found in this cell. The orbitals with a U have less symmetry than the starting structure, and the atoms were free to follow."]}}